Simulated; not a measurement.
{"formula": "SiSe2", "space_group": "P2_1/c", "property": "point defect", "of": {"defect": "As on Se's site", "site": ["Se", "4e", 0.4929, 0.1918, 0.7288]}, "method": {"name": "r²SCAN+rVV10 supercell at one k-point, searched from several starting structures in PBEsol, corrected for its size, and set against HSE06's band edges", "program": "VASP 6.6.1, with our DFT code for the band edges and the permittivity, and pydefect 0.10.1 for the correction", "known_error": "Twenty-four acceptors' levels were 0.26 eV from measured ones on average, and mostly too deep; formation energies were 0.5 eV off for Schottky and Frenkel pairs, nearly all in halides, and a like calculation of neutral oxygen vacancies was 0.8 eV off."}, "notes": ["The remaining notes are on the crystal's structure and ground state.", "The gap in r²SCAN+rVV10 is typically 20 to 30% too narrow, by our tests."], "caution": "Some of these results are doubtful; see the notes after them.", "structure": {"cell": {"a": 6.302, "b": 16.984, "c": 6.173, "beta": 100.23}, "sites": [["Si", "4e", 0.1231, 0.0644, 0.1221], ["Si", "4e", 0.3649, 0.1951, 0.3578], ["Se", "4e", 0.0084, 0.0488, 0.7524], ["Se", "4e", -0.0024, 0.6809, 0.2584], ["Se", "4e", 0.4929, 0.1918, 0.7288], ["Se", "4e", 0.4856, 0.0778, 0.2434]], "relaxed_in": "r²SCAN+rVV10", "starting_structure": "a calculated one from the Materials Cloud three-dimensional crystals database, as copied in the data set Massive Atomic Diversity"}, "values": {"host_band_gap_eV": 3.24, "stable_charges": [1, 0, -1], "transition_levels": [{"charges": "+1/0", "above_valence_band_eV": 0.61, "below_conduction_band_eV": 2.63}, {"charges": "0/-1", "above_valence_band_eV": 1.64, "below_conduction_band_eV": 1.6}], "formation_energy_with_fermi_level_at_valence_band_top_eV": {"+1": 0.46, "0": 1.07, "-1": 2.71}, "formation_energy_with_fermi_level_in_mid_gap_eV": 1.07, "growth_for_these_energies": {"favours_the_defect": "most", "chemical_potentials_from_elements_at_0_K_eV": {"As": 0.0, "Se": -0.56}, "in_equilibrium_with": ["solid SiAsSe (structure by analogy)"]}, "unpaired_electrons": {"+1": 0, "0": 1, "-1": 0}, "capture_of_a_carrier": {"charge_before": -1, "captures": "hole", "zero_phonon_line_eV": 1.64, "relaxation_energy_eV": 0.27, "mean_phonon_energy_meV": 48, "huang_rhys_factor": null, "classical_barrier_to_nonradiative_capture_eV": 1.7, "emission_peak_if_radiative_eV": 1.37, "emission_width_at_300_K_eV": 0.32}}, "ground_state": {"method": "r²SCAN+rVV10", "program": "our DFT code", "energy_above_hull_meV_per_atom": 0, "magnetic_order": "none"}, "notes_on_the_results": {"notes": ["Charges from +1 to −1 were calculated, in a supercell of 72 atoms whose images lie 9.6 Å apart. There, at one mean-value k-point, away from Γ, VASP relaxed ten defect structures with PBEsol, and then, with r²SCAN+rVV10, the best at each charge that the defect held. A relaxation stops, often at its first step in the second functional, once it is predicted to gain under 4 meV more in the first or 8 meV in the second, and that gain is counted. One that runs out of steps may have up to 50 meV left. The size correction (after Kumagai and Oba) uses a static permittivity of 5.0 to 7.2 by axis. Of three sites it is on the one that is lowest at a charge of −1, by 0.07 and 0.14 eV in PBEsol. Its other charges were started only there, and on another site its levels may differ. Of the four sites that Se has, only three were calculated.", "Aligned by the mean electrostatic potential, HSE06's valence-band top lies 0.34 eV below r²SCAN+rVV10's, and its conduction-band bottom 0.26 eV above r²SCAN+rVV10's, whose gap is 2.64 eV with the supercell's settings. Unless it is said below, a deep level stays put while those edges move, so its depth changes by that edge's shift.", "At a charge of −1, it has 2 Si at 2.27 Å, where Se had 2 Si at 2.29 Å. At a charge of 0, with one unpaired electron and 69% of the atoms' spin on one As, it has 2 Si at 2.36 Å, where Se had 2 Si at 2.29 Å. At a charge of +1, it has 2 Si at 2.38 to 2.47 Å and 1 Se at 2.59 Å, where Se had 2 Si at 2.29 Å, and lies 0.4 Å off the site, and one Se atom has moved 1.1 Å towards the defect's site.", "At a charge of −1 the defect can capture a hole from the valence-band top, which frees 1.64 eV. The atoms then move, by 3.1 amu^½ Å in mass-weighted distance, and give 0.27 eV to phonons, so the emission peaks at 1.37 eV. Of that relaxation, 0.04 eV is the correction for the cell's size, mostly for the ions' polarisation beyond it. The motion and its forces are only those within the cell. By the forces that set off that motion, the phonons' mean energy is 48 meV, and so the Huang–Rhys factor is 5.7. That makes the band 0.27 eV wide at half its height in the cold, and 0.32 eV at 300 K. The two states' parabolas cross 1.7 eV up, which is the classical barrier to capture without light. Any error in HSE06's gap passes into these energies. Stiff modes rule the phonons' mean energy, and far softer ones the atoms' motion, so that Huang–Rhys factor can't be trusted. In our tests in GaN, this method's emission peaks were 0.15 to 0.9 eV too low.", "With the Fermi level less than 0.54 eV below the conduction-band bottom its energy is below zero, so it would form until it had pushed the Fermi level back.", "Only the nearest neighbours are listed, so longer bonds may be left out. HSE06 often makes so wide a gap too narrow, by a few tenths of an eV or, in the widest, by over 2 eV, so levels may lie further from one edge or both than is given, and one just inside the true gap may be missed. The edges' error also passes into the formation energies of charged states, and of those with a shallow or localised carrier."]}, "run_times": {"this_property": ["Our DFT code, r²SCAN single point, 2 runs (24 atoms): 21 s (16 k-points) and 58 s (64 k-points) on 4 vCPUs (Intel Xeon 6975P-C).", "Our DFT code, r²SCAN single point with band energies, 4 runs (24 atoms): from 17 s (30 k-points, bands at 4 k-points) to 80 s (16 k-points, bands at 30 k-points) on 4 vCPUs, summing to 3.1 min.", "Our DFT code, HSE06 single point with band energies (24 atoms, 16 k-points, bands at 2 k-points): 3.0 min on 32 vCPUs (AMD EPYC).", "Our DFT code, r²SCAN DFPT Γ-point phonons, permittivity and Born charges with their ground state (24 atoms, 30 k-points, further k-points of its own for the field's response): 8 s on one H100 GPU.", "pydefect, finite-size charge corrections, 10 runs: 1 to 3 s each on 4 vCPUs (AMD EPYC), summing to 21 s.", "Its runs, timed or not, include those on the perfect crystal, and any on an element, but not those behind its hull of competing phases."]}}